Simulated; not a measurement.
{"formula": "Cs2KNaSe2", "space_group": "Ibam", "property": "refractive index and optical absorption", "method": {"name": "r²SCAN+rVV10 by independent particles, moved to HSE06's gap, without excitons, local fields, phonons or spin–orbit coupling", "program": "dft", "known_error": "In our tests on 54 crystals with direct gaps over 1.2 eV, it missed the refractive index measured below the gap by 3% on average, while Abbe numbers were about a quarter too high, and absorption near the edge was often only half the measured."}, "notes": ["The onsets share the error of HSE06's gap. In our tests on 150 semiconductors to which it gave 1 to 4 eV, HSE06 missed the measured gap by 0.3 eV on average, and was up to about 1 eV too narrow in ionic ones.", "The remaining notes are on the crystal's structure and ground state.", "The gap in r²SCAN+rVV10 is typically 20 to 30% too narrow, by our tests."], "caution": "Some of these results are doubtful; see the notes after them.", "values": {"refractive_index_at_long_wavelengths": 1.95, "electronic_permittivity": 3.8, "refractive_index_at_589_nm": 2.05, "refractive_index_at_589_nm_by_polarisation": {"along a": 2.04, "along b": 2.07, "along c": 2.03}, "birefringence_at_long_wavelengths": 0.028, "birefringence_at_589_nm": 0.032, "abbe_number": 13, "onset_of_direct_absorption_at_1_per_μm_eV": 3.26, "onset_above_band_gap_eV": 0.18, "onset_of_direct_absorption_at_10_per_μm_eV": 3.81, "direct_absorption_at_589_nm_per_μm": 0, "efficiency_of_an_ideal_solar_cell_0.5_μm_thick_by_direct_absorption_percent": 2.3}, "structure": {"cell": {"a": 7.313, "b": 16.366, "c": 7.18}, "sites": [["Cs", "8j", 0.2473, 0.3234, 0], ["K", "4a", 0, 0, 0.25], ["Na", "4b", 0.5, 0, 0.25], ["Se", "8j", 0.2251, 0.6048, 0]], "relaxed_in": "r²SCAN+rVV10", "starting_structure": "a calculated one from the Alexandria database"}, "ground_state": {"method": "r²SCAN+rVV10", "program": "dft", "energy_above_hull_meV_per_atom": 21, "magnetic_order": "none"}, "notes_on_the_results": {"notes": ["Every transition is moved up by 0.44 eV, which makes the least direct gap 3.14 eV, as in HSE06. The band gap in HSE06 is 3.08 eV, and without phonons nothing is absorbed between the two.", "The transition across r²SCAN+rVV10's least direct gap, at Γ, is forbidden or nearly so: its Kane energy 2|p|²/m is under 0.01 eV. The first transition at that point whose mean Kane energy is 1 eV or more lies 0.09 eV higher.", "Some polarisation reaches 1 per μm at 3.24 eV, and at 3.38 eV all of them do, a spread of 0.15 eV. By axis, it is first reached at 3.26 eV along a, 3.38 eV along b and 3.24 eV along c.", "Up to 10 eV, the mean ε₂, smoothed by 0.1 eV, has peaks of 6.3 at 5.6 eV and 1.8 at 8.8 eV.", "Sunlight (AM1.5G) offers 1.4 mA/cm² above the band gap of 3.08 eV, of which a film 500 nm thick on a mirror, with no reflection at its front, absorbs 0.9 by direct transitions. With only the radiative loss of a perfect absorber with that gap, a film's efficiency would be 2.3%.", "Spin–orbit coupling, which is left out, narrows the least direct gap by 0.09 eV, and may move the onsets by as much."]}, "run_times": {"this_property": ["HSE06 single point with band energies (12 atoms, 32 k-points, bands at 3 k-points): 27 s on 16 vCPUs (Intel Xeon).", "r²SCAN+rVV10 single point with independent-particle optics (12 atoms, 36 k-points, 18-point k-mesh for the optics, 141 bands, k·p interpolation between the k-points): 81 s on 4 vCPUs (Intel Xeon).", "r²SCAN+rVV10 single point with independent-particle optics (12 atoms, 36 k-points, 1 k-point for the optics, 30 empty bands): 80 s on 4 vCPUs (Intel Xeon).", "Together these used 18 vCPU-minutes."]}}